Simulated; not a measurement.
{"formula": "Hf4ZrRh5", "space_group": "P4/mmm", "property": "electric field gradients and quadrupole couplings", "method": {"name": "r²SCAN", "program": "dft", "known_error": "In our tests on 74 crystals, 83 quadrupole couplings of various elements lay typically 10% from the measured ones, and within 25% four times in five, though small ones can be far off."}, "notes": ["Spin–orbit coupling is left out, which can move the gradients at and beside Hf. In our tests it moved some heavy elements' by next to nothing, and Bi's in Bi₂Se₃ by over half."], "caution": "Some of these results are doubtful; see the notes after them.", "values": {"sites": null}, "structure": {"cell": {"a": 3.231, "c": 16.618}, "sites": [["Hf", "2g", 0, 0, 0.2036], ["Hf", "2g", 0, 0, 0.402], ["Zr", "1a", 0, 0, 0], ["Rh", "1d", 0.5, 0.5, 0.5], ["Rh", "2h", 0.5, 0.5, 0.112], ["Rh", "2h", 0.5, 0.5, 0.3056]], "relaxed_in": "r²SCAN", "starting_structure": "a calculated one from the Alexandria database"}, "ground_state": {"method": "r²SCAN", "program": "dft", "energy_above_hull_meV_per_atom": 74, "magnetic_order": "none"}, "notes_on_the_results": {"notes": ["The gradients are for atoms at rest. Vzz is the tensor's principal value of largest size, in 10²¹ V/m², and η its asymmetry. C_Q is the size of eQVzz/h, for ¹⁷⁷Hf, which has spin 7/2 and Q = +3370 mb (Stone, IAEA, INDC(NDS)-0833, 2021). A site's number counts its element's sites in the structure's order. None is given as a value, since a gradient at Hf didn't settle.", "The gradient at Hf1 didn't settle, since its Vzz of about −0.27 changes by 0.08 on a coarser mesh of k-points.", "At Hf2, Vzz = +2.41 along c and η = 0, so ¹⁷⁷Hf has C_Q = 197 MHz and its highest NQR line at 42.1 MHz.", "Vzz at other sites: Zr −3.82, Rh1 −0.57, Rh2 −1.20, Rh3 −1.07.", "At another element's site that isn't called unsure, a coarser mesh of k-points may change the gradient by up to a quarter, or by 0.04 × 10²¹ V/m² where it is small."]}, "run_times": {"this_property": ["r²SCAN single point with electric field gradients, 2 runs (10 atoms): 20 s (1,176 k-points) and 28 s (2,352 k-points) on 16 vCPUs (Intel Xeon)."]}}